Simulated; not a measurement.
{"formula": "ZnGaAlTe4", "space_group": "I-4", "property": "effective masses", "method": {"name": "r²SCAN+rVV10 without spin–orbit coupling or phonons, as the bare bands' conductivity masses, averaged over each edge's carriers at 300 K", "program": "The DFT code and BoltzTraP2 26.3.1", "known_error": "In our tests against HSE06 with spin–orbit coupling, r²SCAN's mean masses were 8% off for the electrons of 12 semiconductors and 13% off for the holes of nine, which were mostly too light."}, "notes": ["A carrier's mass is the harmonic mean over directions.", "The distance to the next band is the least at one k-point, among the states within 0.1 eV of the edge.", "Spin–orbit coupling on its heavy atoms can change the masses markedly.", "Spin–orbit coupling splits a degenerate valence top, and can make the holes' density-of-states mass lighter.", "Coordinates of k are in the reciprocal axes of the conventional cell.", "The remaining notes are on the crystal's structure and ground state.", "The gap in r²SCAN+rVV10 is typically 20 to 30% too narrow, by our tests.", "With spin–orbit coupling a gap in r²SCAN+rVV10 is usually too narrow, so it needn't be nearer the real one than the gap without."], "structure": {"cell": {"a": 5.988, "c": 11.8}, "sites": [["Zn", "2a", 0, 0, 0], ["Ga", "2b", 0, 0, 0.5], ["Al", "2c", 0, 0.5, 0.25], ["Te", "8g", 0.2336, 0.2634, 0.6335]], "relaxed_in": "r²SCAN+rVV10", "starting_structure": "a calculated one, made by putting other elements into a structure from the Materials Project or the Crystallography Open Database and relaxing it with the learned potential PET-OMat"}, "values": {"electron_mass_mₑ": 0.34, "electron_masses_by_direction_mₑ": {"in the ab plane": 0.4, "along c": 0.26}, "electron_density_of_states_mass_mₑ": 0.34, "effective_density_of_conduction_states_at_300_K_per_cm3": 4.9e+18, "conduction_bottom_at": "zone-boundary point k = (0, 0, 1)", "distance_to_the_next_conduction_band_eV": 0.89, "hole_mass_mₑ": 0.53, "hole_masses_by_direction_mₑ": {"in the ab plane": 0.5, "along c": 0.6}, "hole_density_of_states_mass_mₑ": 1.4, "effective_density_of_valence_states_at_300_K_per_cm3": 4.1e+19, "valence_top_at": "Γ", "distance_to_the_next_valence_band_eV": 0.0}, "ground_state": {"method": "r²SCAN+rVV10", "program": "dft", "energy_above_hull_meV_per_atom": 1, "magnetic_order": "none"}, "notes_on_the_results": {"notes": ["Two bands meet at the valence top."]}, "run_times": {"this_property": ["r²SCAN+rVV10 single point with band energies (7 atoms, 4×4×4 k-mesh, bands at 39 k-points): 22 s on 4 vCPUs (AMD EPYC).", "r²SCAN+rVV10 single point with band energies, 5 runs (7 atoms, 4×4×4 k-mesh): from 13 s (bands at 320 k-points) to 19 s (bands at 264 k-points) on 16 vCPUs (AMD EPYC), summing to 78 s.", "BoltzTraP2, band interpolation and Boltzmann transport (7 atoms, 4 bands, 790 irreducible k-points): 35 s on 4 vCPUs (AMD EPYC).", "Together these used 25 vCPU-minutes."]}}